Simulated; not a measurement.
{"formula": "CuInSiTe4", "space_group": "I-4", "property": "piezoelectric response", "method": {"name": "r²SCAN+rVV10, from the Berry phases and stresses of strained cells, the Born charges and the vibrations at Γ, at 0 K, with the response to a field in r²SCAN", "program": "dft", "known_error": "In our tests of r²SCAN on three crystals like wurtzite, d₃₃ was 2 to 20% from the measured one, and a soft crystal's coefficients, or those whose electrons' and atoms' parts largely cancel, can be much further off."}, "notes": ["The coefficients are the independent ones of one domain, in Voigt's notation, with x along a and y in the plane of a and b. e is for a held strain, and d for a free crystal. Both change sign in the inverted crystal.", "The values leave out spin–orbit coupling.", "The remaining notes are on the crystal's structure and ground state.", "r²SCAN+rVV10 puts Cu's and Ag's filled d levels too high, so such a compound's gap is typically 0.6 to 1.1 eV too narrow, and can close.", "With spin–orbit coupling a gap in r²SCAN+rVV10 is usually too narrow, so it needn't be nearer the real one than the gap without."], "caution": "Some of these results are doubtful; see the notes after them.", "structure": {"cell": {"a": 6.192, "c": 11.266}, "sites": [["Cu", "2a", 0, 0, 0], ["In", "2b", 0, 0, 0.5], ["Si", "2c", 0, 0.5, 0.25], ["Te", "8g", 0.2335, 0.2324, 0.1383]], "relaxed_in": "r²SCAN+rVV10", "starting_structure": "a calculated one, made by putting other elements into a structure from the Materials Project or the Crystallography Open Database and relaxing it with the learned potential PET-OMat"}, "values": {"largest_longitudinal_e_C_per_m2": 0.15, "largest_longitudinal_d_pC_per_N": 3.4, "largest_shear_d_pC_per_N": 10.9, "size_of_hydrostatic_d_pC_per_N": 0.0, "largest_longitudinal_g_mV_m_per_N": 32.3, "largest_thickness_coupling_k2_percent": 0.3, "largest_shear_thickness_coupling_k2_percent": 0.9, "largest_clamped_film_e31f_C_per_m2": 0.19, "largest_harvesting_figure_GPa": 0.35, "e_C_per_m2": {"e14": 0.07, "e15": 0.06, "e31": 0.1, "e36": 0.17}, "d_pC_per_N": {"d14": 2.5, "d15": 2.3, "d31": 3.1, "d36": 9.1}, "elastic_constants_GPa": {"C11": 53.8, "C12": 18.5, "C13": 30.0, "C33": 46.5, "C44": 28.0, "C66": 19.1, "C16": -1.0}}, "ground_state": {"method": "r²SCAN+rVV10", "program": "dft", "energy_above_hull_meV_per_atom": 18, "magnetic_order": "none"}, "notes_on_the_results": {"notes": ["The longitudinal e is largest in size along (x, y, z) = (0.73, 0.37, 0.58), at +0.15 C/m². Of that, −0.39 comes from the electrons with the atoms held, and +0.54 from the atoms' shifts.", "A plate's most nearly longitudinal thickness vibration has a coupling k² of up to 0.3%, with the plate's normal along (x, y, z) = (0.75, 0.37, 0.56). Along it, the static permittivity with the cell held is 11.8, and the stiffness against stretching is 67 GPa. A shear thickness vibration's k² is up to 0.9%, with the normal along (x, y, z) = (0.23, 0.71, 0.66). Its motion is along (x, y, z) = (0.95, −0.30, −0.03), with an e of 0.14 C/m² in size and a stiffness at zero field of 22.2 GPa. The static permittivity along that normal is 11.9.", "In a film that its substrate holds in the plane, the transverse coefficient e₃₁,f, which is the charge on its faces for a stretch in the plane, is up to 0.19 C/m² in size, with the film's normal along c. With that normal, e₃₁,f is −0.19 C/m² for a stretch along (x, y, z) = (−0.49, 0.87, 0.00), against +0.19 for one across that. Of the −0.19, +0.38 comes from the electrons with the atoms held, and −0.57 from the atoms' shifts. The harvesting figure e₃₁,f²/ε is up to 0.35 GPa, with the normal along c, where the film's relative permittivity is 12.0.", "In size, the largest longitudinal d is 3.4 pC/N, along (x, y, z) = (0.73, 0.36, 0.58). The largest voltage coefficient g of a plate with electrodes on its faces, which is d over the free crystal's permittivity, both along its normal, is 32.3 mV m/N, along (x, y, z) = (0.73, 0.36, 0.57). The largest shear coefficient of any cut is 10.9 pC/N in size, with the field along c, and the shear in the plane normal to the field. The crystal isn't polar, so an equal pressure on all sides gives no polarisation.", "The electrons' and the atoms' parts largely cancel, so e and the figures that follow from it are rough."]}, "run_times": {"this_property": ["r²SCAN+rVV10 finite-difference Γ-point phonons with their ground state (7 atoms, 5×5×5 k-mesh): 53 s on 16 vCPUs (AMD EPYC).", "r²SCAN DFPT permittivity and Born charges with their ground state (7 atoms, 5×5×5 k-mesh, further k-points of its own for the field's response): 79 s on 4 vCPUs (Intel Xeon 6975P-C).", "r²SCAN+rVV10 single point with Berry-phase polarisation, 3 runs (7 atoms, 6×6×6 k-mesh): 16 to 28 s each on 4 vCPUs (AMD EPYC), summing to 72 s.", "r²SCAN+rVV10 single point with Berry-phase polarisation, 2 runs (7 atoms, 6×6×6 k-mesh): 17 to 20 s each on 16 vCPUs (AMD EPYC).", "Together these used 34 vCPU-minutes."]}}